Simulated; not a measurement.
{"formula": "Pb4Eu3BiO14", "space_group": "R-3m", "property": "orbital make-up of the electronic states", "method": {"name": "r²SCAN, with Löwdin's projections of the states", "program": "our DFT code", "known_error": "In our tests on 61 crystals, our DFT code and VASP agreed within 0.05 eV on a centre and 1 point on a share nine times in ten, but another choice of orbitals often changes a share by 10 to 60% of itself, and typically moves a centre by 0.1 eV, or by 0.3 for an early metal's d and 0.7 for a metal's p."}, "notes": ["Our DFT code projects the states on free atoms' orbitals, made orthogonal by Löwdin's method, and our own script averages over energy, so counts and shares are approximate.", "A shell's centre is the mean energy of the middle 80% of its filled states, over all its element's atoms, and its marks are the means around their 10% and 90% points. Its count includes its share of the bonds, so a formally empty shell has one too.", "What a shell has below the lowest energy that is counted, as in the 2s bands of N, O and F, is left out, so its count can be short.", "Energies are from the valence-band top, and states are counted down to −12 eV, or −17 for Pb 6s and Bi 6s. A shell may have gaps between its marks, so its centre is a mean and needn't be a level. Weight in a distant band can pull a mark far out, and the centre too.", "The shares of the highest filled and the lowest empty state are means over any states that are degenerate with them. Those within 0.3 eV can differ, since a flatter band nearby can outweigh that state.", "The rest of the states lies in shells that aren't named, such as most elements' outer s, or in no orbital, as between the atoms. Most metals' empty p shells aren't projected on, so their neighbours' counts and shares take in part of that weight.", "The d shell of Eu is wide enough to take in part of the neighbours' states, so its weight in the filled states can be too high.", "These states are calculated without spin–orbit coupling, which would split Bi 6p, Eu 4f and Pb 6p.", "The remaining notes are on the crystal's structure and ground state.", "r²SCAN puts Eu's filled 4f levels too high, which narrows the gap of a compound of divalent Eu or closes it, and its volume can be 5% too small. It also binds trivalent Eu too weakly, by about 0.6 eV for each Eu atom beyond its usual error, in our test against measurement.", "Beside the open 4f shell of trivalent Ce, Eu or Yb, the gap in r²SCAN usually opens at the 4f levels, and was 4 to 8 times too narrow in our tests on five oxides.", "r²SCAN can choose the wrong magnetic order, or give one to a crystal that really has none."], "caution": "The crystal's structure or ground state is in some doubt; see the notes after the results.", "values": {"filled_shells": {"Pb 6s": {"electrons_per_atom": 0.9, "centre_eV": -7.19, "lower_mark_eV": -8.9, "upper_mark_eV": -5.2}, "Pb 6p": {"electrons_per_atom": 0.9, "centre_eV": -3.65, "lower_mark_eV": -4.8, "upper_mark_eV": -2.1}, "Eu 5d": {"electrons_per_atom": 1.0, "centre_eV": -2.77, "lower_mark_eV": -4.8, "upper_mark_eV": -1.3}, "Eu 4f": {"electrons_per_atom": 6.2, "centre_eV": -1.09, "lower_mark_eV": -1.9, "upper_mark_eV": -0.5}, "Bi 6s": {"electrons_per_atom": 1.8, "centre_eV": -8.26, "lower_mark_eV": -9.5, "upper_mark_eV": -0.6}, "Bi 6p": {"electrons_per_atom": 1.2, "centre_eV": -3.62, "lower_mark_eV": -4.5, "upper_mark_eV": -2.3}, "O 2p": {"electrons_per_atom": 4.9, "centre_eV": -2.31, "lower_mark_eV": -4.8, "upper_mark_eV": -0.8}}, "shares_within_0.3_eV_of_the_valence_band_top_percent": {"Eu 4f": 48, "O 2p": 45, "Bi 6s": 3, "Eu 5d": 2, "the rest": 2}, "shares_within_0.3_eV_of_the_conduction_band_bottom_percent": {"Eu 4f": 81, "O 2p": 16, "Pb 6p": 1, "the rest": 2}, "shares_of_the_highest_filled_state_percent": {"O 2p": 55, "Eu 4f": 34, "Bi 6s": 8, "the rest": 2}, "shares_of_the_lowest_empty_state_percent": {"Eu 4f": 94, "O 2p": 3, "Pb 6p": 1, "the rest": 3}, "other_spins_edge_below_the_valence_band_top_eV": 0.28, "other_spins_edge_above_the_conduction_band_bottom_eV": 1.28, "top_and_bottom_have_opposite_spins": false}, "structure": {"cell": {"a": 7.647, "c": 18.719}, "sites": [["Pb", "3a", 0, 0, 0], ["Pb", "9d", 0.5, 0, 0.5], ["Eu", "9e", 0.5, 0, 0], ["Bi", "3b", 0, 0, 0.5], ["O", "6c", 0, 0, 0.3729], ["O", "18h", 0.145, 0.855, 0.1983], ["O", "18h", 0.1461, 0.8539, 0.948]], "relaxed_in": "r²SCAN", "starting_structure": "a guess, made by putting other elements into another crystal's structure, and relaxing or resizing it with learned potentials"}, "ground_state": {"method": "r²SCAN", "program": "our DFT code", "energy_above_hull_meV_per_atom": 3, "magnetic_order": "ferromagnetic", "kind_of_order_is_decided_in_this_method": false}, "notes_on_the_results": {"notes": ["The remaining notes are on the crystal's structure and ground state.", "Its Eu has a moment of about 6 μB, which marks it as trivalent, or nearly so. The real trivalent ion has no moment in its ground state, since its orbital moment, which is left out here, cancels its spin. r²SCAN also puts its one empty majority-spin 4f level at or just above the Fermi level, which closes any real gap or makes it far too narrow.", "The magnetic order is undecided, since the lowest states are too close to rank with confidence.", "The gap depends on the order: in r²SCAN and on the same k-points, another state, with opposed spins and no net moment, has a gap that is 0.21 eV wider."]}, "run_times": {"this_property": ["Our DFT code, r²SCAN single point with density of states (22 atoms, 5×5×5 k-mesh, 9×9×9 k-mesh for the density of states, spin-polarised): 94 s on 16 vCPUs (Intel Xeon)."]}}